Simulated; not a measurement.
{"formula": "SnB4O7", "space_group": "Pmn2_1", "property": "effective masses", "method": {"name": "r²SCAN without spin–orbit coupling or phonons, as the bare bands' conductivity masses, averaged over each edge's carriers at 300 K", "program": "The DFT code and BoltzTraP2 26.3.1", "known_error": "In our tests against HSE06 with spin–orbit coupling, r²SCAN's mean masses were 8% off for the electrons of 12 semiconductors and 13% off for the holes of nine, which were mostly too light."}, "notes": ["A carrier's mass is the harmonic mean over directions.", "The distance to the next band is the least at one k-point, among the states within 0.1 eV of the edge.", "Spin–orbit coupling on its heavy atoms can change the masses markedly.", "Coordinates of k are in the reciprocal axes of the conventional cell.", "The remaining notes are on the crystal's structure and ground state.", "The measured crystal that matches it was made under high pressure, and may be only metastable at normal pressure.", "The gap in r²SCAN is typically 20 to 30% too narrow, by our tests."], "structure": {"cell": {"a": 10.873, "b": 4.451, "c": 4.237}, "sites": [["Sn", "2a", 0, 0.1712, 0], ["B", "4b", 0.1226, 0.6721, 0.4445], ["B", "4b", 0.2489, 0.8239, 0.9137], ["O", "2a", 0, 0.7679, 0.3354], ["O", "4b", 0.1382, 0.7273, 0.7739], ["O", "4b", 0.143, 0.359, 0.364], ["O", "4b", 0.2189, 0.8713, 0.2679]], "relaxed_in": "r²SCAN", "starting_structure": "a measured one from the Crystallography Open Database"}, "values": {"electron_mass_mₑ": 0.68, "electron_masses_by_direction_mₑ": {"along a": 0.65, "along c": 0.67, "along b": 0.74}, "electron_density_of_states_mass_mₑ": 0.67, "effective_density_of_conduction_states_at_300_K_per_cm3": 1.4e+19, "conduction_bottom_at": "Γ", "distance_to_the_next_conduction_band_eV": 0.8, "hole_mass_mₑ": 1.7, "hole_masses_by_direction_mₑ": {"along a": 1.6, "along b": 1.8, "along c": 1.9}, "hole_density_of_states_mass_mₑ": 1.7, "effective_density_of_valence_states_at_300_K_per_cm3": 5.5e+19, "valence_top_at": "zone-boundary point k = (0, 0.5, 0)", "distance_to_the_next_valence_band_eV": 0.16}, "ground_state": {"method": "r²SCAN", "program": "dft", "energy_above_hull_meV_per_atom": 0, "magnetic_order": "none"}, "run_times": {"this_property": ["r²SCAN single point with band energies, 5 runs (24 atoms, 60 k-points): from 16 s (bands at 56 k-points) to 68 s (bands at 320 k-points) on 16 vCPUs (AMD EPYC), summing to 3.5 min.", "r²SCAN single point with band energies (24 atoms, 60 k-points, bands at 28 k-points): 27 s on 4 vCPUs (Intel Xeon).", "BoltzTraP2, band interpolation and Boltzmann transport (24 atoms, 4 bands, 571 irreducible k-points): 11 s on 4 vCPUs (AMD EPYC).", "Together these used 58 vCPU-minutes."]}}